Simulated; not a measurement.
{"formula": "Hf3RhSi3", "space_group": "Cmcm", "property": "orbital make-up of the electronic states", "method": {"name": "r²SCAN, with Löwdin's projections of the states", "program": "our DFT code", "known_error": "In our tests on 61 crystals, our DFT code and VASP agreed within 0.05 eV on a centre and 1 point on a share nine times in ten, but another choice of orbitals often changes a share by 10 to 60% of itself, and typically moves a centre by 0.1 eV, or by 0.3 for an early metal's d and 0.7 for a metal's p."}, "notes": ["Our DFT code projects the states on free atoms' orbitals, made orthogonal by Löwdin's method, and our own script averages over energy, so counts and shares are approximate.", "A shell's centre is the mean energy of the middle 80% of its filled states, over all its element's atoms, and its marks are the means around their 10% and 90% points. Its count includes its share of the bonds, so a formally empty shell has one too.", "Energies are from the Fermi level, and states are counted down to −12 eV, or −17 for Hf 5d and Si 3p. A shell may have gaps between its marks, so its centre is a mean and needn't be a level. Weight in a distant band can pull a mark far out, and the centre too.", "Densities of states are of both spins, and are converged to about 5%, except beside narrow peaks and in dips. Those at the Fermi level are averaged over about 0.1 eV, so beside a steep edge they take in its tail.", "The rest of the states lies in shells that aren't named, such as most elements' outer s, or in no orbital, as between the atoms. Most metals' empty p shells aren't projected on, so their neighbours' counts and shares take in part of that weight.", "These states are calculated without spin–orbit coupling, which would split Hf 5d."], "structure": {"cell": {"a": 3.771, "b": 9.728, "c": 12.527}, "sites": [["Hf", "4c", 0, 0.0032, 0.25], ["Hf", "8f", 0, 0.2907, 0.1018], ["Rh", "4a", 0, 0, 0], ["Si", "4c", 0, 0.7251, 0.25], ["Si", "8f", 0, 0.4205, 0.5966]], "relaxed_in": "r²SCAN", "starting_structure": "a calculated one from the Alexandria database"}, "values": {"filled_shells": {"Hf 5d": {"electrons_per_atom": 3.2, "centre_eV": -2.5, "lower_mark_eV": -7.0, "upper_mark_eV": -0.5}, "Rh 4d": {"electrons_per_atom": 8.3, "centre_eV": -3.46, "lower_mark_eV": -5.7, "upper_mark_eV": -1.3}, "Si 3p": {"electrons_per_atom": 2.9, "centre_eV": -4.06, "lower_mark_eV": -7.7, "upper_mark_eV": -1.5}}, "states_at_the_fermi_level_per_eV_per_atom": 0.25, "mean_states_per_eV_per_atom_in_ranges_from_the_fermi_level": {"−1.5 to 0 eV": 0.55, "−0.3 to 0 eV": 0.28, "0 to 0.3 eV": 0.34, "0 to 1.5 eV": 0.37}, "shares_at_the_fermi_level_percent": {"Hf 5d": 65, "Rh 4d": 18, "Si 3p": 11, "the rest": 7}, "states_at_the_fermi_level_per_eV_per_atom_of_its_element": {"Hf 5d": 0.38, "Rh 4d": 0.32, "Si 3p": 0.063}}, "ground_state": {"method": "r²SCAN", "program": "our DFT code", "energy_above_hull_meV_per_atom": 0, "magnetic_order": "none"}, "notes_on_the_results": {"notes": ["Within 1.5 eV of the Fermi level the density of states, per eV and atom and averaged over about 0.1 eV, is highest (0.76) at −1.20 eV. Within 1.5 eV of the Fermi level it is lowest (0.22) at +1.10 eV."]}, "run_times": {"this_property": ["Our DFT code, r²SCAN single point with density of states (14 atoms, 300 k-points, 2,166-point k-mesh for the density of states): 59 s on 16 vCPUs (AMD EPYC)."]}}